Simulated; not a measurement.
{"formula": "Sc3Ni7Cu2", "space_group": "R-3m", "property": "relaxed structure and formation energy", "method": {"name": "r²SCAN", "program": "dft", "known_error": "On alloys and other crystals with few anions or none in our tests, it missed measured formation enthalpies by 0.05 eV per atom and volumes by 1.5% on average. Its competing phases and elements may have used any of our builds. Put on one zero, their energies agreed within 0.13 meV per atom in nine of ten, but about one magnetic run in fifty ended in another state."}, "notes": ["A learned potential took the relaxation's first steps, and DFT finished it. No distortion of lower symmetry was looked for, except any that an order of spins or orbitals brings, so the crystal may be unstable against one.", "The hull is built from a list of measured and predicted phases of these elements, in the same method. Most of those were relaxed by a learned potential and then loosely by DFT, which in a few left the potential's cell as it was.", "In our tests the cohesive energies of 22 transition metals missed by 0.4 eV per atom on average, and a compound carries its elements' errors in proportion.", "The states at the Fermi level are averaged over about 0.1 eV.", "A label such as Sc1 counts that element's sites, in the structure's order.", "The formation energy is relative to hcp Sc (ferromagnetic in r²SCAN, unlike the real metal; the moments lower that metal by about 40 meV per Sc atom), ferromagnetic fcc Ni and fcc Cu.", "Our list of phases has no other structure of this formula, so none was compared."], "structure": {"cell": {"a": 4.814, "c": 23.486}, "sites": [["Sc", "3a", 0, 0, 0], ["Sc", "6c", 0, 0, 0.1397], ["Ni", "3b", 0, 0, 0.5], ["Ni", "18h", 0.1649, 0.8351, 0.2486], ["Cu", "6c", 0, 0, 0.3339]], "relaxed_in": "r²SCAN", "before_relaxation": {"source": "a calculated one from the Alexandria database", "space_group": "R-3m", "cell": {"a": 4.861, "c": 23.756}, "sites": [["Sc", "3a", 0, 0, 0], ["Sc", "6c", 0, 0, 0.1397], ["Ni", "3b", 0, 0, 0.5], ["Ni", "18h", 0.1649, 0.8351, 0.2484], ["Cu", "6c", 0, 0, 0.3339]]}}, "values": {"formation_energy_eV_per_atom": -0.373, "energy_above_hull_meV_per_atom": 9, "cohesive_energy_eV_per_atom": 4.74, "band_gap_eV": 0.0, "states_at_fermi_level_per_eV_per_atom": 0.7, "unenhanced_sommerfeld_coefficient_mJ_per_K2_per_mol_of_atoms": 1.65, "density_g_per_cm3": 7.11, "volume_Å3_per_atom": 13.09, "magnetic_order": "none", "dimensions_of_bonding": 3, "is_polar": false, "nearest_neighbours_Å": {"Ni–Ni": 2.38, "Ni–Cu": 2.42, "Sc–Ni": 2.73, "Sc–Cu": 2.78}, "neighbours": {"Sc1": "6 Cu at 2.78 Å, 12 Ni at 3.12 Å and 2 Sc at 3.28 Å", "Sc2": "12 Ni (6 at 2.73, 3 at 2.85 and 3 at 2.90 Å) and 4 Sc (3 at 3.05 and 1 at 3.28 Å)", "Ni1": "6 Ni at 2.38 Å and 6 Sc at 2.85 Å [icosahedron]", "Ni2": "5 Ni (3 at 2.38 and 2 at 2.43 Å), 2 Cu at 2.42 and 2.43 Å and 5 Sc (2 at 2.73, 1 at 2.90 and 2 at 3.12 Å) [icosahedron]", "Cu": "6 Ni (3 at 2.42 and 3 at 2.43 Å), 3 Sc at 2.78 Å and 3 Cu at 2.78 Å"}, "lowest_mixture_of_other_formulas": [{"formula": "Sc3Ni8Cu", "space_group": "R3m", "share_of_atoms": 0.667, "formation_energy_eV_per_atom": -0.396, "structure_is_from": "OQMD"}, {"formula": "Sc2Ni3Cu4", "space_group": "Fmmm", "share_of_atoms": 0.25, "formation_energy_eV_per_atom": -0.309, "structure_is_from": "Alexandria"}, {"formula": "ScNi2", "space_group": "Fd-3m", "share_of_atoms": 0.083, "formation_energy_eV_per_atom": -0.488, "structure_is_from": "the Materials Project"}], "energy_above_that_mixture_meV_per_atom": 9}, "notes_on_the_results": {"notes": ["The relaxed crystal is itself among the listed phases, one from Alexandria.", "No lower state came from starting with parallel or opposed spins."]}, "run_times": {"relaxation_and_ground_state": ["The learned potential PET-OMat, first guess at the structure, which DFT may not use (12 atoms): 8 s on 4 vCPUs (AMD EPYC).", "r²SCAN single point, 8 runs (12 atoms): from 12 s (64 k-points, spin-polarised) to 31 s (242 k-points, spin-polarised, light settings) on 4 vCPUs (AMD EPYC), summing to 2.8 min.", "r²SCAN single point, 3 runs (spin-polarised, light settings): from 16 s (24 atoms, 121 k-points) to 21 s (12 atoms, 242 k-points) on 16 vCPUs (AMD EPYC), summing to 54 s.", "r²SCAN relaxation, 2 runs (12 atoms): 10 s (256 k-points, 5 steps) and 15 s (700 k-points, 4 steps) on 16 vCPUs (AMD EPYC).", "r²SCAN single point with band energies (12 atoms, 256 k-points, bands at 154 k-points): 13 s on 16 vCPUs (AMD EPYC).", "Together these used 36 vCPU-minutes."]}}